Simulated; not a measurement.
{"formula": "La2ScIr4Si3", "space_group": "P-4m2", "property": "optical response and colour of a metal", "method": {"name": "r²SCAN", "program": "dft", "known_error": "In our tests on 21 metals, its reflectance near 633 nm missed the measured one by 4 percentage points in the median, but by 19 to 28 in copper, TiN and AuAl₂, and in an earlier test by 38 in VN."}, "notes": ["The spectrum is that of independent particles, without local fields or spin–orbit coupling. The free electrons' damping isn't calculated, but taken as 0.1 eV. The transitions between bands are smeared by 0.1 eV, and their lifetimes, which would smooth peaks and dips, are left out.", "A reflectance is a flat surface's at normal incidence, and the colour is that of its mirror reflection in daylight. They and ε are means over polarisations. The film is free-standing and has that mean ε, and the sunlight is AM1.5G. The sphere is far smaller than the wavelength, and a value for a range is a mean over photon energy. The dip is the lowest clear local minimum from 390 to 750 nm, and its place is only rough.", "r²SCAN misplaces the f levels of La, so the transitions from or to them are unreliable.", "The lowest plasmon is taken as the first energy at which ε₁ rises through zero with an ε₂ under 2, or under 5 if that zero is sharp. The strongest peak of energy loss can lie far higher. Over 8 eV ε₁ often grazes zero, so the plasmon can be many eV wide, and another zero could have counted. Its energy hasn't been tested against measurement."], "values": {"unscreened_plasma_energy_of_free_electrons_eV": 3.44, "least_unscreened_plasma_energy_over_polarisations_eV": 3.08, "polarisation_of_plasmon_and_onset": "across c", "lowest_plasmon_eV": 15.99, "interband_onset_eV": null, "reflectance_percent": {"450 nm": 46, "550 nm": 42, "633 nm": 40, "650 nm": 40}, "permittivity_at_633_nm": {"ε1": 8.9, "ε2": 12}, "dip_in_reflectance": {"wavelength_nm": 640, "reflectance_percent": 40}, "interband_ε2": {"0.5 eV": 30, "0.75 eV": 29, "1 eV": 24, "1.25 eV": 20, "1.5 eV": 16, "2 eV": 12, "3 eV": 15, "5 eV": 11}, "colour_CIELAB": {"L*": 71, "a*": -1, "b*": -4, "C*": 4}, "sunlight_absorbed_by_an_opaque_piece_percent": 52, "daylight_through_a_10_nm_film_percent": 30, "width_of_hyperbolic_range_eV": 0.0, "absorption_of_a_small_sphere_in_water_um2_per_um3": {"400 to 700 nm": 11, "700 to 1350 nm": 6.5}, "mean_interband_ε2_from_800_to_2500_nm": 25}, "structure": {"cell": {"a": 4.158, "c": 10.644}, "sites": [["La", "2g", 0, 0.5, 0.2574], ["Sc", "1a", 0, 0, 0], ["Ir", "1c", 0.5, 0.5, 0.5], ["Ir", "1d", 0, 0, 0.5], ["Ir", "2g", 0, 0.5, 0.8506], ["Si", "1b", 0.5, 0.5, 0], ["Si", "2g", 0, 0.5, 0.6191]], "relaxed_in": "r²SCAN", "starting_structure": "a calculated one from the Alexandria database"}, "ground_state": {"method": "r²SCAN", "program": "dft", "energy_above_hull_meV_per_atom": 38, "magnetic_order": "none"}, "notes_on_the_results": {"notes": ["The free electrons' plasma energy is 3.44 eV (3.6 across c and 3.1 along c). The plasmon is given for light polarised across c, where the crystal conducts best. That polarisation's ε₁ first rises through zero at 0.88 eV, but with an ε₂ of 18 that is too damped to count as a plasmon. The lowest zero that is sharp, or has little loss, is the plasmon at 15.99 eV.", "Up to 8 eV, the mean ε₂ of the transitions between bands has local peaks of 37 at 0.6 eV and 17 at 3.2 eV. For light polarised across c, the ε₂ of the transitions between bands is already over 1 at 0.3 eV, the lowest energy that is looked at, so no onset is given. A clear window, in which it stays under 1 just above the plasmon, is looked for only where the plasmon lies under 5 eV.", "At 633 nm, depending on the polarisation, it reflects 42% across c and 37% along c, a contrast of 5 points.", "Between 0.5 and 5 eV, a small sphere of it in water absorbs with its most prominent peak at 1.72 eV, where its cross-section for each volume is 11 μm² per μm³ and ε is −1.9 + 10i for the polarisation that absorbs most. By 5 eV that cross-section has risen further, to 40. The sphere's plasmon needs ε₁ near −3.5 and a small ε₂.", "From 0.93 eV to 1.77 eV, ε₁ is negative for one polarisation and positive for another, and that is the widest of several such stretches. But to count as hyperbolic it has to be larger in size than ε₂ in both, and no such range is 0.05 eV wide. Within that stretch it comes nearest at 1.36 eV, where ε is 10 + 14i across c and −15 + 23i along c."]}, "run_times": {"this_property": ["r²SCAN single point with independent-particle optics (10 atoms, 324 k-points, 162-point k-mesh for the optics, 162 bands, k·p interpolation between the k-points): 1.8 min on 4 vCPUs (AMD EPYC)."]}}